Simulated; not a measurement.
{"formula": "LaPdGaGe2", "space_group": "I-4m2", "property": "optical response and colour of a metal", "method": {"name": "r²SCAN", "program": "dft", "known_error": "In our tests on 21 metals, its reflectance near 633 nm missed the measured one by 4 percentage points in the median, but by 19 to 28 in copper, TiN and AuAl₂, and in an earlier test by 38 in VN."}, "notes": ["The spectrum is that of independent particles, without local fields or spin–orbit coupling. The free electrons' damping isn't calculated, but taken as 0.1 eV. The transitions between bands are smeared by 0.1 eV, and their lifetimes, which would smooth peaks and dips, are left out.", "A reflectance is a flat surface's at normal incidence, and the colour is that of its mirror reflection in daylight. They and ε are means over polarisations. The film is free-standing and has that mean ε, and the sunlight is AM1.5G. The sphere is far smaller than the wavelength, and a value for a range is a mean over photon energy. The dip is the lowest clear local minimum from 390 to 750 nm, and its place is only rough.", "r²SCAN misplaces the f levels of La, so the transitions from or to them are unreliable.", "The lowest plasmon is taken as the first energy at which ε₁ rises through zero with an ε₂ under 2, or under 5 if that zero is sharp. The strongest peak of energy loss can lie far higher. Over 8 eV ε₁ often grazes zero, so the plasmon can be many eV wide, and another zero could have counted. Its energy hasn't been tested against measurement."], "structure": {"cell": {"a": 4.398, "c": 10.295}, "sites": [["La", "2a", 0, 0, 0], ["Pd", "2c", 0, 0.5, 0.25], ["Ga", "2d", 0, 0.5, 0.75], ["Ge", "4e", 0, 0, 0.3788]], "relaxed_in": "r²SCAN", "starting_structure": "a calculated one from the Alexandria database"}, "values": {"unscreened_plasma_energy_of_free_electrons_eV": 3.13, "least_unscreened_plasma_energy_over_polarisations_eV": 3.01, "polarisation_of_plasmon_and_onset": "none, as they are those of the mean ε", "lowest_plasmon_eV": 14.47, "interband_onset_eV": null, "reflectance_percent": {"450 nm": 56, "550 nm": 57, "633 nm": 55, "650 nm": 55}, "permittivity_at_633_nm": {"ε1": 2.4, "ε2": 22}, "dip_in_reflectance": {"wavelength_nm": 670, "reflectance_percent": 54}, "interband_ε2": {"0.5 eV": 68, "0.75 eV": 47, "1 eV": 49, "1.25 eV": 37, "1.5 eV": 26, "2 eV": 22, "3 eV": 15, "5 eV": 10}, "colour_CIELAB": {"L*": 80, "a*": -3, "b*": 1, "C*": 3}, "sunlight_absorbed_by_an_opaque_piece_percent": 40, "daylight_through_a_10_nm_film_percent": 19, "width_of_hyperbolic_range_eV": 0.0, "absorption_of_a_small_sphere_in_water_um2_per_um3": {"400 to 700 nm": 14, "700 to 1350 nm": 4.8}, "mean_interband_ε2_from_800_to_2500_nm": 44}, "ground_state": {"method": "r²SCAN", "program": "dft", "energy_above_hull_meV_per_atom": 55, "magnetic_order": "none"}, "notes_on_the_results": {"notes": ["The free electrons' plasma energy is 3.13 eV (3.2 across c and 3.0 along c). The mean ε₁ first rises through zero at 0.74 eV, but with an ε₂ of 51 that is too damped to count as a plasmon. The lowest zero that is sharp, or has little loss, is the plasmon at 14.47 eV.", "The mean ε₂ of the transitions between bands is already over 1 at 0.3 eV, the lowest energy that is looked at, so no onset is given. A clear window, in which it stays under 1 just above the plasmon, is looked for only where the plasmon lies under 5 eV.", "At 633 nm, by axis, ε is 6.6 + 22i across c and −5.8 + 23i along c. Depending on the polarisation, it reflects 52% across c and 61% along c, a contrast of 9 points.", "The absorption of a small sphere of it in water has no strong, clear peak between 0.5 and 5 eV, but rises to 51 μm² per μm³ by 5 eV. The sphere's plasmon needs ε₁ near −3.5 and a small ε₂.", "From 3.79 eV to 4.84 eV, ε₁ is negative for one polarisation and positive for another, and that is the widest of several such stretches. But to count as hyperbolic it has to be larger in size than ε₂ in both, and no such range is 0.05 eV wide. Within that stretch it comes nearest at 4.16 eV, where ε is −1.3 + 8.7i across c and 1.3 + 8.8i along c."]}, "run_times": {"this_property": ["r²SCAN single point with independent-particle optics (5 atoms, 600 k-points, 84 bands, k·p interpolation between the k-points): 49 s on 4 vCPUs (Intel Xeon)."]}}